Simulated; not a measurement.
{"formula": "Mg2NiIrGe2", "space_group": "Ibam", "property": "relaxed structure and formation energy", "method": {"name": "r²SCAN", "program": "dft", "known_error": "On alloys and other crystals with few anions or none in our tests, it missed measured formation enthalpies by 0.05 eV per atom and volumes by 1.5% on average. Its competing phases and elements may have used any of our builds. Put on one zero, their energies agreed within 0.13 meV per atom in nine of ten, but about one magnetic run in fifty ended in another state."}, "notes": ["A learned potential took the relaxation's first steps, and DFT finished it. No distortion of lower symmetry was looked for, except any that an order of spins or orbitals brings, so the crystal may be unstable against one.", "The values with spin–orbit coupling rest on a further run, with no atom moved. All the others leave it out.", "The hull is built from a list of measured and predicted phases of these elements, in the same method. Most of those were relaxed by a learned potential and then loosely by DFT, which in a few left the potential's cell as it was.", "In our tests the cohesive energies of 22 transition metals missed by 0.4 eV per atom on average, and a compound carries its elements' errors in proportion.", "The states at the Fermi level are averaged over about 0.1 eV.", "Our list of phases has no other structure of this formula, so none was compared."], "values": {"formation_energy_eV_per_atom": -0.399, "energy_above_hull_meV_per_atom": 48, "cohesive_energy_eV_per_atom": 4.22, "band_gap_eV": 0.0, "states_at_fermi_level_per_eV_per_atom": 0.47, "unenhanced_sommerfeld_coefficient_mJ_per_K2_per_mol_of_atoms": 1.12, "density_g_per_cm3": 7.52, "volume_Å3_per_atom": 16.37, "magnetic_order": "none", "formation_energy_with_spin_orbit_eV_per_atom": -0.393, "band_gap_with_spin_orbit_eV": 0.0, "states_at_fermi_level_with_spin_orbit_per_eV_per_atom": 0.43, "dimensions_of_bonding": 3, "is_polar": false, "nearest_neighbours_Å": {"Ni–Ge": 2.43, "Ir–Ge": 2.51, "Mg–Ge": 2.75}, "neighbours": {"Mg": "5 Ge at 2.75 to 2.92 Å, 2 Ir at 2.78 Å and 2 Ni at 2.80 Å [1 more Ge at 3.41 Å]", "Ni": "4 Ge at 2.43 Å, 2 Ir at 2.77 Å, 4 Mg at 2.80 Å and 2 Ni at 2.87 Å", "Ir": "4 Ge at 2.51 Å, 2 Ni at 2.77 Å, 4 Mg at 2.78 Å and 2 Ir at 2.87 Å", "Ge": "2 Ni at 2.43 Å, 2 Ir at 2.51 Å and 5 Mg at 2.75 to 2.92 Å [1 more Mg at 3.41 Å]"}, "shortest_distances_of_other_pairs_Å": {"Mg–Mg": 3.58, "Ge–Ge": 3.9}, "lowest_mixture_of_other_formulas": [{"formula": "MgIrGe", "space_group": "Pnma", "share_of_atoms": 0.5, "formation_energy_eV_per_atom": -0.531, "structure_is_from": "OQMD"}, {"formula": "MgNiGe", "space_group": "Pnma", "share_of_atoms": 0.5, "formation_energy_eV_per_atom": -0.363, "structure_is_from": "the Materials Project"}], "energy_above_that_mixture_meV_per_atom": 48}, "structure": {"cell": {"a": 5.546, "b": 12.32, "c": 5.749}, "sites": [["Mg", "8j", 0.2463, 0.3416, 0], ["Ni", "4a", 0, 0, 0.25], ["Ir", "4b", 0.5, 0, 0.25], ["Ge", "8j", 0.237, 0.1181, 0]], "relaxed_in": "r²SCAN", "before_relaxation": {"source": "a calculated one from the Alexandria database", "space_group": "Ibam", "cell": {"a": 5.607, "b": 12.403, "c": 5.804}, "sites": [["Mg", "8j", 0.2464, 0.3416, 0], ["Ni", "4a", 0, 0, 0.25], ["Ir", "4b", 0.5, 0, 0.25], ["Ge", "8j", 0.2368, 0.1188, 0]]}}, "notes_on_the_results": {"notes": ["The formation energy is relative to hcp Mg, ferromagnetic fcc Ni, fcc Ir and diamond Ge.", "No lower state came from starting with parallel or opposed spins."]}, "run_times": {"relaxation_and_ground_state": ["The learned potential PET-OMat, first guess at the structure, which DFT may not use (12 atoms): 9 s on 4 vCPUs (AMD EPYC).", "r²SCAN single point, 8 runs (12 atoms): from 15 s (240 k-points, light settings) to 52 s (200 k-points, spin-polarised, light settings) on 4 vCPUs (Intel Xeon), summing to 3.9 min.", "r²SCAN single point, 5 runs: from 8 s (12 atoms, 480 k-points) to 45 s (24 atoms, 128 k-points, spin-polarised, light settings) on 16 vCPUs (AMD EPYC), summing to 2.0 min.", "r²SCAN relaxation (12 atoms, 200 k-points, 6 steps): 10 s on 16 vCPUs (AMD EPYC).", "r²SCAN single point with band energies (12 atoms, 245 k-points, bands at 195 k-points): 13 s on 16 vCPUs (AMD EPYC).", "r²SCAN single point with density of states (12 atoms, 135 k-points, 1,080-point k-mesh for the density of states): 16 s on 16 vCPUs (Intel Xeon).", "r²SCAN+SOC single point with density of states (12 atoms, 135 k-points, 1,080-point k-mesh for the density of states): 37 s on 16 vCPUs (AMD EPYC).", "Together these used 68 vCPU-minutes."]}}